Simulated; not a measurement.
{"material": "amorphous As₁₅In₉Se₇₆", "family": "selector and phase-change alloys", "design": {"base": "Se", "second": "As", "second_percent": 15, "third": "In", "third_percent": 9, "fourth": null, "fourth_percent": 0}, "nominal_atomic_percent": {"As": 15.0, "In": 9.0, "Se": 76.0}, "method": "One cell of this glass. A learned potential (a NEP) made a melt of about 100 atoms at 1400 K. The DFT code then cooled it on r²SCAN+rVV10's own forces, from 1200 to 300 K at 14 K/ps under 0.3 GPa, at Γ, with large-core PAW datasets, a cutoff of 300 eV, a smearing of 0.15 eV, steps of 10 fs and a loose convergence of the electrons. It then relaxed the atoms and the volume at 0 K, with its usual datasets. One cell's values scatter about the glass's. The load was chosen to bring six trial glasses near their measured densities when a learned potential cooled them. So fast a quench leaves more disorder than a real glass has, and the composition may really crystallise or unmix. The DFT code calculated the cells in r²SCAN+rVV10 at Γ, without spin. A cell counts as relaxed if no force is over 0.15 eV/Å. A learned potential proposes how the ions follow a strain or a field, and directions in which it slides are pinned. That can leave one cell's modulus a fifth too high. The moduli are Voigt's averages, an upper bound. Neighbours are counted within 0.4 Å of the sum of their covalent radii but not across four-membered rings, and their means are over the atoms. The mean bond length averages each kind of bond's median. The formation energy is from the elements' crystals, in the same build and at the same cutoff but on their own k-meshes, with no correction. The electrons' responses are plain r²SCAN's. ε∞ and the Born charges are by perturbation theory, on a shifted 2×2×2 mesh. The spectrum is the DFT code's, of independent electrons on a 2×2×2 mesh, with the empty bands raised by HSE06's shift. Tauc's line is fitted where α is 100,000 to 400,000 per cm. The index is at 1550 nm, from that spectrum alone. The index leaves out the defects' absorption, below the Tauc gap or under 0.25 eV in r²SCAN. From that cut up to the foot of the range of Tauc's fit, or to 0.2 eV above the cut if that is higher, ε₂ is capped by a curve of Tauc's form, (1 − cut/E)², which is scaled to meet the spectrum there, so that ε₂ falls to zero with no step. That shape is a choice. The cut, and the share of ε₂ that the cap keeps, are the whole glass's. A nearly gapless cell's index can be a fifth from the others'. In plain r²SCAN this cell's gap is 0.97 eV at Γ, but 0.90 eV on the spectrum's mesh, so a gap at Γ overstates its band gap.", "check_against_measurements": "None of these values has been checked against measurements.", "atoms_in_the_cell": {"As": 15, "In": 9, "Se": 76}, "density_g_per_cm3": 4.663, "youngs_modulus_gpa": null, "mean_coordination": 2.44, "mean_bond_length_angstrom": 2.465, "formation_energy_ev_per_atom": -0.104, "static_dielectric_constant": 11.872, "refractive_index": 2.797, "tauc_gap_ev": 1.553, "bulk_modulus_gpa": null, "shear_modulus_gpa": null, "electronic_dielectric_constant": 8.071, "hse06_gap_between_levels_at_gamma_ev": 1.52, "failures": [], "structure_relaxed_by_dft": {"cubic_cell_side_angstrom": 14.27, "positions_angstrom": {"As": [[11.34, 2.977, 0.965], [0.153, 10.695, 12.726], [12.824, 9.444, 1.655], [0.866, 4.146, 9.814], [8.027, 3.578, 13.335], [1.659, 12.392, 5.789], [3.226, 4.623, 7.244], [0.182, 5.694, 4.13], [10.376, 9.714, 3.543], [4.192, 6.263, 4.093], [11.261, 2.312, 7.42], [13.002, 3.04, 12.542], [6.306, 11.261, 5.26], [0.558, 11.152, 8.992], [4.869, 5.075, 13.15]], "In": [[1.321, 7.212, 13.683], [13.699, 6.437, 7.671], [6.098, 12.912, 12.132], [11.442, 5.834, 10.028], [12.013, 9.851, 6.722], [3.468, 10.206, 12.693], [11.494, 0.594, 4.489], [8.132, 8.135, 5.76], [2.645, 3.733, 1.872]], "Se": [[11.261, 5.632, 7.408], [0.112, 1.136, 8.346], [12.547, 7.07, 1.825], [4.053, 3.885, 4.097], [9.941, 2.407, 2.961], [10.376, 4.434, 4.09], [6.323, 4.733, 9.301], [8.226, 0.444, 9.282], [1.125, 11.146, 3.829], [3.927, 2.985, 12.495], [9.118, 6.172, 11.216], [6.344, 4.302, 0.619], [3.116, 1.864, 0.147], [1.908, 12.275, 12.864], [3.903, 6.779, 6.471], [13.979, 0.768, 12.063], [7.944, 9.3, 3.226], [11.524, 9.883, 13.907], [12.522, 13.143, 2.89], [11.76, 9.821, 9.285], [0.79, 4.289, 12.209], [4.817, 0.183, 10.504], [10.527, 1.118, 13.923], [2.373, 8.167, 11.578], [9.121, 10.922, 11.154], [4.244, 11.072, 8.848], [8.016, 7.95, 10.208], [13.586, 7.241, 10.117], [8.338, 8.994, 13.881], [8.515, 7.664, 1.536], [6.369, 6.978, 8.65], [11.63, 3.258, 10.675], [10.752, 7.889, 5.182], [7.165, 10.076, 7.172], [0.06, 8.572, 6.214], [8.241, 1.395, 0.078], [7.149, 5.803, 5.437], [3.401, 5.966, 0.628], [1.29, 0.47, 4.993], [8.73, 3.037, 6.773], [6.188, 8.359, 13.184], [8.258, 5.335, 3.418], [7.523, 1.017, 7.118], [8.703, 12.907, 12.321], [1.922, 1.98, 9.472], [6.664, 1.643, 10.572], [13.818, 12.194, 7.032], [8.526, 13.682, 3.983], [6.966, 1.219, 3.864], [10.916, 0.002, 6.974], [5.253, 13.306, 0.301], [10.318, 11.746, 9.265], [5.025, 14.204, 4.195], [0.782, 9.588, 0.686], [3.373, 11.032, 3.131], [12.561, 2.773, 5.482], [4.735, 9.349, 0.54], [13.058, 14.256, 10.134], [5.416, 10.536, 10.922], [1.967, 7.078, 3.367], [0.193, 3.816, 2.744], [1.735, 0.229, 2.738], [2.535, 12.656, 9.041], [12.535, 11.957, 13.525], [4.44, 9.737, 4.801], [6.646, 11.702, 1.315], [2.841, 5.521, 9.473], [8.566, 4.169, 8.949], [1.726, 9.387, 7.735], [5.193, 13.151, 6.31], [9.959, 4.709, 0.094], [0.918, 4.584, 6.41], [8.722, 12.805, 1.787], [13.247, 6.199, 14.022], [13.847, 0.362, 1.669], [10.57, 11.42, 5.169]]}}, "notes_on_the_results": {"why_null": "Values of youngs_modulus_gpa, bulk_modulus_gpa and shear_modulus_gpa that aren't known to be sound are left out."}, "run_times": ["melt and quench on a learned NEP in LAMMPS, and an anneal on PET-MAD-S 1.6, of which only 4 hot melts are used here, 6 runs (100 atoms): 958 to 1,358 s each on 4 vCPUs (AMD EPYC).", "r²SCAN+rVV10 dynamics in the DFT code, for one of a quench's four stages, 16 runs (100 atoms): 183 to 263 s each on one H100.", "r²SCAN+rVV10 relaxation, 4 runs (100 atoms): 160 to 814 s each on 8 vCPUs (AMD EPYC, Intel Xeon).", "r²SCAN optical spectrum and HSE06 levels in the DFT code, 4 runs (100 atoms): 139 to 245 s each on 16 vCPUs (AMD EPYC, Intel Xeon).", "r²SCAN+rVV10 elastic constants in the DFT code, with the ions' moves proposed by the learned potential PET-MAD-S 1.6, 4 runs (100 atoms): 182 to 281 s each on 16 vCPUs (AMD EPYC).", "r²SCAN response to a field in the DFT code, 4 runs (100 atoms): 20 to 27 s each on one H100.", "r²SCAN+rVV10 force constants in the DFT code, along moves proposed by the learned potential PET-MAD-S 1.6, 4 runs (100 atoms): 143 to 233 s each on 16 vCPUs (AMD EPYC)."]}